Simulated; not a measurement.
{"material": "Cmcm YGe₃(010) on Cmcm BaPd(010)", "family": "joints between two conductors", "design": {"substrate": "BaPd", "film": "YGe3", "fit": 1}, "method": "One abrupt interface between two stoichiometric slabs in vacuum, at 0 K, with the film strained to the substrate. Indices are on the axes of each space group's standard setting. Each crystal was relaxed beforehand in r²SCAN+rVV10 in VASP. The learned potential PET-MAD ranked its faces and endings, and with D3 chose the arrangement, and but for magnetic metals and some other magnets set the film's thinning and inner displacements and each slab's far face, which DFT holds as they are. r²SCAN+rVV10 in our DFT code (PAW, 480 eV, dipole correction) relaxed up to 6 Å on each side of the interface, and the same atoms of each slab alone, for up to three pairs of endings. The values are those of the pair with the highest work of separation less the cost of its two cuts, which is the potential's less what the bare slabs gain in DFT.", "check_against_measurements": {"summary": "The works were compared with published values for 30 pairs. The 6 pairs of solid elements, whose values rest on estimated surface energies, were 0.27 J/m² off (root mean square), but the 24 of a metal on a carbide, nitride or boride, mostly measured as liquid drops and then raised by 28% (the median by which the solid metals' calculated surface energies exceed their liquids' measured surface tensions), were 1.3 J/m² too high on average, and their differences hardly beat predicting none (1.15 against 1.26 J/m²). The work functions of 41 faces, nearly all of elements, were 0.31 eV off, and 0.11 eV too low on average. Works between other compounds, and the distance, are unchecked. About a fifth of the library was added after this comparison: most of its magnets, ordered alloys and semimetals, every crystal of over 24 atoms, and those with Pr, Nd or a noble gas.", "properties": {"work of separation": {"bar": "missed, with an error in a change of 1.18 J/m², against a bar of 0.45 and 1.44 for predicting no change", "least_change_taken_as_resolved": "1.45 J/m²"}, "contact potential": {"bar": "missed, with an error in a change of 0.41 eV, against a bar of 0.30 and 0.82 for predicting no change", "least_change_taken_as_resolved": "0.45 eV"}}}, "warnings": ["Nothing tests how far the two crystals would react in time, or whether this interface could be grown. Other faces, endings or oxygen contents can give very different values."], "caution": "Some of these results are doubtful; see the notes after them.", "substrate": {"formula": "BaPd", "space_group": "Cmcm", "lattice_lengths_A": [4.395, 11.812, 4.611], "face": "(010)", "cells_in_the_ending": 1, "outer_planes_before_relaxing": "Ba, Pd at 0.8 Å, Pd at 2.5 Å", "on_the_relaxed_bare_face": "each element's outermost atom lies at a depth of 0.0 Å for Ba and 1.0 Å for Pd", "bare_work_function_eV": 2.18}, "film": {"formula": "YGe3", "space_group": "Cmcm", "lattice_lengths_A": [3.998, 21.045, 3.886], "face": "(010)", "cells_in_the_ending": 1, "outer_planes_before_relaxing": "Ge₂, Y at 2.3 Å", "on_the_relaxed_bare_face": "each element's outermost atom lies at a depth of 0.0 Å for Ge and 2.8 Å for Y", "note": "The lattice lengths are the unstrained crystal's, and the bare levels the strained film's.", "bare_work_function_eV": 4.79}, "fit": "5 cells of YGe₃(010) on 4 of BaPd(010), with [10-2] along [100], in 81.1 Å² and 112 atoms; the film is strained by +4.1% and +0.2% in the plane and −1.2% along its normal", "values": {"work_of_separation_J_per_m2": 1.63, "shortest_distance_across_A": 2.43, "contact_potential_eV": 2.6}, "standard_errors": {}, "definitions": {"work_of_separation_J_per_m2": "The energy to part the interface into two relaxed slabs, with the film still strained.", "shortest_distance_across_A": "The shortest distance between an atom of the substrate and one of the film.", "contact_potential_eV": "The film's work function less the substrate's, on the bare faces that join."}, "search": ["the learned potential PET-MAD, with D3's dispersion, relaxed 30 placings of 3 pairs of endings, and has a work of separation of 1.82 J/m² for this one", "BaPd ends, before relaxing and in one cell of its face, in Ba, Pd at 0.8 Å, Pd at 2.5 Å", "YGe₃ ends, before relaxing and in one cell of its face, in Ge₂, Y at 2.3 Å"], "other_endings": ["in the same DFT with YGe₃ ending in Ge₂, Ge₂ at 2.5 Å, which ranks 0.44 J/m² behind: contact potential +2.63 eV and work of separation 1.47 J/m², with a bare work function of 4.81 eV for YGe₃ and Ge–Pd nearest across (its joined cell's furthest atom, of Ge, moved 0.71 Å)", "in the same DFT with YGe₃ ending in Y, Ge at 1.0 Å, Ge at 2.6 Å, which ranks 0.99 J/m² behind: contact potential +0.47 eV and work of separation 0.96 J/m², with a bare work function of 2.65 eV for YGe₃ and Ge–Pd nearest across (its joined cell's furthest atom, of Ge, moved 2.11 Å; less sure, for a rearranged joined cell and the start of a reaction or of mixing)"], "bonding": "shortest distance across 2.43 Å (Ge–Pd, the film's atom first); contacts within 1.17 times their covalent radii and 0.7 Å of both atoms' shortest: Ge–Pd 4.9 per nm² at 2.43–2.57 Å, Ge–Ba 8.6 per nm² at 3.20–3.62 Å", "structure": {"cell_A": [[8.789, 0.0, 0.0], [0.0, 9.222, 0.0], [0.0, 0.0, 44.8]], "symbols": "Ba Pd Pd Ba Ba Pd Pd Ba Ba Pd Pd Ba Ba Pd Pd Ba Ba Pd Pd Ba Ba Pd Pd Ba Ba Pd Pd Ba Ba Pd Pd Ba Ge Ge Y Ge Ge Y Ge Ge Ge Ge Y Ge Ge Y Ge Ge Ge Ge Y Ge Ge Y Ge Ge Ge Ge Y Ge Ge Y Ge Ge Ge Ge Y Ge Ge Y Ge Ge Ge Ge Y Ge Ge Y Ge Ge Ge Ge Y Ge Ge Y Ge Ge Ge Ge Y Ge Ge Y Ge Ge Ge Ge Y Ge Ge Y Ge Ge Ge Ge Y Ge Ge Y Ge Ge", "substrate_atoms": 32, "positions_from_the_learned_potential_A": [[2.2, 1.16, 7.1], [8.79, 3.47, 8.08], [0.0, 1.16, 9.58], [2.19, 3.46, 10.42], [0.06, 1.12, 12.96], [2.15, 3.42, 13.72], [2.22, 1.16, 15.53], [4.42, 3.48, 16.0], [2.2, 5.77, 7.1], [8.79, 8.08, 8.08], [0.0, 5.77, 9.58], [2.19, 8.07, 10.42], [0.01, 5.79, 12.97], [2.19, 8.15, 13.82], [2.22, 5.77, 15.27], [4.35, 8.1, 16.32], [6.59, 1.16, 7.1], [4.39, 3.47, 8.08], [4.4, 1.16, 9.58], [6.59, 3.46, 10.42], [4.36, 1.12, 12.92], [6.65, 3.53, 13.65], [6.66, 1.14, 15.08], [8.78, 3.43, 16.38], [6.59, 5.77, 7.1], [4.39, 8.08, 8.08], [4.4, 5.77, 9.58], [6.59, 8.07, 10.42], [4.4, 5.8, 12.93], [6.61, 8.02, 13.69], [6.68, 5.81, 15.32], [0.17, 8.06, 16.64], [7.46, 5.61, 37.7], [6.11, 3.99, 36.4], [5.44, 6.62, 34.99], [6.34, 3.81, 33.93], [4.6, 4.76, 32.39], [7.24, 5.68, 31.46], [6.36, 3.84, 29.25], [5.48, 6.6, 29.2], [6.36, 3.83, 26.78], [5.48, 6.6, 26.73], [4.6, 4.76, 24.52], [7.24, 5.68, 23.59], [5.47, 6.6, 21.96], [8.13, 7.52, 21.18], [6.72, 5.89, 17.82], [4.65, 4.91, 18.92], [0.42, 0.07, 37.7], [7.86, 7.68, 36.4], [7.19, 1.08, 34.99], [8.1, 7.5, 33.93], [6.36, 8.45, 32.39], [0.21, 0.15, 31.46], [8.12, 7.53, 29.25], [7.24, 1.07, 29.2], [8.12, 7.52, 26.78], [7.23, 1.07, 26.73], [6.36, 8.45, 24.52], [0.21, 0.15, 23.59], [7.24, 1.09, 22.0], [1.14, 1.98, 21.15], [8.09, 0.75, 19.38], [6.22, 8.19, 18.94], [2.18, 3.76, 37.7], [0.83, 2.15, 36.4], [0.16, 4.77, 34.99], [1.07, 1.97, 33.93], [8.12, 2.91, 32.39], [1.96, 3.83, 31.46], [1.08, 1.99, 29.25], [0.21, 4.76, 29.2], [1.09, 1.99, 26.78], [0.2, 4.76, 26.73], [8.12, 2.91, 24.52], [1.96, 3.83, 23.59], [0.17, 4.72, 22.01], [2.8, 5.67, 21.1], [1.96, 3.72, 18.98], [6.48, 1.13, 17.52], [3.94, 7.45, 37.7], [2.59, 5.84, 36.4], [1.92, 8.46, 34.99], [2.83, 5.66, 33.93], [1.09, 6.6, 32.39], [3.72, 7.52, 31.46], [2.84, 5.68, 29.25], [1.97, 8.45, 29.2], [2.84, 5.68, 26.78], [1.96, 8.45, 26.73], [1.08, 6.6, 24.52], [3.72, 7.52, 23.59], [1.99, 8.43, 21.93], [4.62, 0.17, 21.13], [2.54, 5.77, 17.77], [8.69, 5.18, 19.4], [5.7, 1.92, 37.7], [4.35, 0.31, 36.4], [3.68, 2.93, 34.99], [4.59, 0.13, 33.93], [2.84, 1.07, 32.39], [5.48, 1.99, 31.46], [4.6, 0.15, 29.25], [3.73, 2.91, 29.2], [4.6, 0.14, 26.78], [3.72, 2.92, 26.73], [2.84, 1.07, 24.52], [5.48, 1.99, 23.59], [3.72, 2.92, 22.01], [6.32, 3.82, 21.09], [4.71, 2.22, 18.96], [2.4, 1.4, 18.09]], "relaxed_positions_A": [[2.2, 1.16, 7.1], [8.79, 3.47, 8.08], [0.0, 1.16, 9.58], [2.19, 3.46, 10.42], [0.07, 1.12, 12.96], [2.16, 3.4, 13.76], [2.22, 1.15, 15.61], [4.46, 3.43, 15.99], [2.2, 5.77, 7.1], [8.79, 8.08, 8.08], [0.0, 5.77, 9.58], [2.19, 8.07, 10.42], [0.02, 5.81, 12.98], [2.2, 8.15, 13.87], [2.25, 5.76, 15.27], [4.37, 8.07, 16.32], [6.59, 1.16, 7.1], [4.39, 3.47, 8.08], [4.4, 1.16, 9.58], [6.59, 3.46, 10.42], [4.37, 1.12, 12.92], [6.68, 3.51, 13.69], [6.7, 1.12, 15.12], [8.78, 3.44, 16.4], [6.59, 5.77, 7.1], [4.39, 8.08, 8.08], [4.4, 5.77, 9.58], [6.59, 8.07, 10.42], [4.42, 5.8, 12.94], [6.61, 8.01, 13.76], [6.71, 5.81, 15.37], [0.19, 8.04, 16.68], [7.41, 5.61, 37.74], [6.06, 4.0, 36.44], [5.39, 6.62, 35.03], [6.29, 3.82, 33.97], [4.55, 4.76, 32.43], [7.19, 5.68, 31.51], [6.31, 3.84, 29.29], [5.44, 6.61, 29.24], [6.31, 3.84, 26.83], [5.43, 6.61, 26.77], [4.55, 4.76, 24.56], [7.19, 5.68, 23.63], [5.43, 6.61, 22.02], [8.07, 7.52, 21.22], [6.74, 5.87, 17.87], [4.66, 4.92, 18.9], [0.38, 0.08, 37.74], [7.81, 7.69, 36.44], [7.15, 1.09, 35.03], [8.05, 7.51, 33.97], [6.31, 8.45, 32.43], [0.16, 0.15, 31.51], [8.07, 7.53, 29.29], [7.19, 1.07, 29.24], [8.07, 7.53, 26.83], [7.18, 1.08, 26.77], [6.31, 8.45, 24.56], [0.16, 0.15, 23.63], [7.21, 1.12, 22.05], [1.11, 2.01, 21.15], [8.03, 0.7, 19.43], [6.18, 8.18, 18.96], [2.13, 3.77, 37.74], [0.78, 2.15, 36.44], [0.11, 4.78, 35.03], [1.02, 1.98, 33.97], [8.07, 2.92, 32.43], [1.92, 3.84, 31.51], [1.04, 2.0, 29.29], [0.16, 4.76, 29.24], [1.04, 1.99, 26.83], [0.15, 4.77, 26.77], [8.07, 2.92, 24.56], [1.92, 3.84, 23.63], [0.13, 4.72, 22.1], [2.77, 5.67, 21.1], [1.89, 3.75, 18.99], [6.48, 1.12, 17.54], [3.89, 7.46, 37.74], [2.54, 5.84, 36.44], [1.87, 8.47, 35.03], [2.78, 5.66, 33.97], [1.04, 6.61, 32.43], [3.67, 7.53, 31.51], [2.79, 5.69, 29.29], [1.92, 8.45, 29.24], [2.79, 5.68, 26.83], [1.91, 8.45, 26.77], [1.04, 6.61, 24.56], [3.67, 7.53, 23.63], [1.94, 8.43, 21.99], [4.58, 0.18, 21.16], [2.59, 5.75, 17.76], [8.65, 5.19, 19.52], [5.65, 1.92, 37.74], [4.3, 0.31, 36.44], [3.63, 2.93, 35.03], [4.54, 0.13, 33.97], [2.8, 1.07, 32.43], [5.43, 2.0, 31.51], [4.55, 0.15, 29.29], [3.68, 2.92, 29.24], [4.55, 0.15, 26.83], [3.67, 2.92, 26.77], [2.79, 1.07, 24.56], [5.43, 1.99, 23.63], [3.69, 2.93, 22.05], [6.27, 3.85, 21.09], [4.73, 2.21, 18.99], [2.4, 1.39, 18.16]], "largest_force_eV_per_A": 0.024}, "notes_on_the_results": {"warnings": ["The joined cell has rearranged, moving an atom of Ge in YGe₃ by 2.7 Å, and another search could end elsewhere.", "The crystals have begun to react or mix, and the values include that. These atoms have lost at least half of their shortest bonds to their own crystal, and are bonded to the other: 2 Ge of YGe₃ (from Y to Pd).", "Alone, the slab of YGe₃ has rearranged, moving an atom of Ge by 2.2 Å. Its bare levels are that slab's, and the work is measured against it."]}, "run_times": ["structure search with the learned potential PET-MAD and D3 (112 atoms): 262 s on 16 vCPUs (AMD EPYC).", "r²SCAN+rVV10 relaxation of a slab in our DFT code, 5 runs (80 to 112 atoms): 101 to 347 s each on 16 vCPUs (Intel Xeon).", "r²SCAN+rVV10 single point of a slab in our DFT code, 4 runs (80 to 112 atoms): 124 to 456 s each on 16 vCPUs (Intel Xeon).", "r²SCAN+rVV10 relaxation of a slab in our DFT code, 2 runs (32 to 112 atoms): 61 to 1,435 s each on 16 vCPUs (Intel Xeon).", "r²SCAN+rVV10 single point of a slab in our DFT code, 3 runs (32 to 112 atoms): 236 to 2,380 s each on 16 vCPUs (Intel Xeon)."]}